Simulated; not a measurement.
{"formula": "BaAuSn2", "space_group": "Cmcm", "property": "relaxed structure and formation energy", "method": {"name": "r²SCAN", "program": "our DFT code", "known_error": "On alloys and other crystals with few anions or none in our tests, it missed measured formation enthalpies by 0.05 eV per atom and volumes by 1.5% on average. Its competing phases and elements may have used one too. Put on one zero, their energies agreed within 0.13 meV per atom in nine of ten, but about one magnetic run in fifty ended in another state."}, "notes": ["A learned potential took the relaxation's first steps, and DFT finished it. No distortion of lower symmetry was looked for, except any that an order of spins or orbitals brings, so the crystal may be unstable against one.", "The values with spin–orbit coupling rest on a further run, with no atom moved. All the others leave it out. In our tests on six compounds, our DFT code and VASP differed by 0.01 eV per atom on average in the coupling's effect on the formation energy.", "The hull is built from a list of measured and predicted phases of these elements, in the same method. Most of those were relaxed by a learned potential and then loosely by DFT, which in a few left the potential's cell as it was.", "In our tests the cohesive energies of 22 transition metals missed by 0.4 eV per atom on average, and a compound carries its elements' errors in proportion.", "The states at the Fermi level are averaged over about 0.1 eV.", "A label such as Sn1 counts that element's sites, in the structure's order.", "The formation energy is relative to bcc Ba, fcc Au and grey Sn.", "Our list of phases has no other structure of this formula, so none was compared.", "r²SCAN puts grey tin, the reference for Sn, about 0.1 eV per atom too far below white tin, the metal (against the real difference in Mehl et al., arXiv:2010.07168). So a metal's formation energy can be about 0.1 eV too high for each Sn atom, as our fit to measured intermetallics also finds, with a wide scatter. That changes its energy above the hull only where elemental Sn is a competing phase."], "structure": {"cell": {"a": 4.932, "b": 19.897, "c": 4.797}, "sites": [["Ba", "4c", 0, 0.1085, 0.25], ["Au", "4c", 0, 0.3224, 0.25], ["Sn", "4c", 0, 0.4599, 0.25], ["Sn", "4c", 0, 0.7503, 0.25]], "relaxed_in": "r²SCAN", "before_relaxation": {"source": "a calculated one from the Alexandria database", "space_group": "Cmcm", "cell": {"a": 4.916, "b": 20.228, "c": 4.85}, "sites": [["Ba", "4c", 0, 0.1074, 0.25], ["Au", "4c", 0, 0.3244, 0.25], ["Sn", "4c", 0, 0.4606, 0.25], ["Sn", "4c", 0, 0.7501, 0.25]]}}, "values": {"formation_energy_eV_per_atom": -0.676, "energy_above_hull_meV_per_atom": 0, "cohesive_energy_eV_per_atom": 3.67, "band_gap_eV": 0.0, "states_at_fermi_level_per_eV_per_atom": 0.35, "unenhanced_sommerfeld_coefficient_mJ_per_K2_per_mol_of_atoms": 0.81, "density_g_per_cm3": 8.07, "volume_Å3_per_atom": 29.42, "magnetic_order": "none", "formation_energy_with_spin_orbit_eV_per_atom": -0.686, "band_gap_with_spin_orbit_eV": 0.0, "states_at_fermi_level_with_spin_orbit_per_eV_per_atom": 0.36, "dimensions_of_bonding": 3, "is_polar": false, "nearest_neighbours_Å": {"Au–Sn": 2.74, "Ba–Sn": 3.69}, "neighbours": {"Ba": "10 Sn at 3.69 to 3.85 Å and 4 Au at 3.70 Å", "Au": "5 Sn (1 at 2.74, 2 at 2.80 and 2 at 2.85 Å) and 4 Ba at 3.70 Å", "Sn1": "1 Au at 2.74 Å, 2 Sn at 2.88 Å and 6 Ba (4 at 3.70 and 2 at 3.85 Å)", "Sn2": "4 Au (2 at 2.80 and 2 at 2.85 Å), 4 Sn at 3.44 Å and 4 Ba (2 at 3.69 and 2 at 3.75 Å) [distorted cuboctahedron]"}, "lowest_mixture_of_other_formulas": [{"formula": "BaAu2Sn2", "space_group": "P4/nmm", "share_of_atoms": 0.625, "formation_energy_eV_per_atom": -0.641}, {"formula": "BaSn2", "space_group": "P-3m1", "share_of_atoms": 0.375, "formation_energy_eV_per_atom": -0.696, "structure_is_from": "the Materials Project"}], "energy_above_that_mixture_meV_per_atom": -14}, "notes_on_the_results": {"notes": ["The relaxed crystal is itself among the listed phases, one built by analogy with a form of BaCuSn₂.", "No moments survive from a start with parallel spins."]}, "run_times": {"relaxation_and_ground_state": ["The learned potential PET-MAD, first guess at the structure, which DFT may not use (8 atoms): 13 s on 4 vCPUs (AMD EPYC).", "Our DFT code, r²SCAN single point, 4 runs (8 atoms): from 13 s (144 k-points, light settings) to 28 s (384 k-points) on 4 vCPUs (AMD EPYC), summing to 73 s.", "Our DFT code, r²SCAN relaxation (8 atoms, 160 k-points, 6 steps): 15 s on 16 vCPUs (AMD EPYC).", "Our DFT code, r²SCAN single point with band energies (8 atoms, 196 k-points, bands at 187 k-points): 16 s on 16 vCPUs (AMD EPYC).", "Our DFT code, r²SCAN single point with density of states (8 atoms, 100 k-points, 800-point k-mesh for the density of states): 16 s on 16 vCPUs (AMD EPYC).", "Our DFT code, r²SCAN+SOC single point with density of states (8 atoms, 100 k-points, 800-point k-mesh for the density of states): 43 s on 16 vCPUs (AMD EPYC).", "Together these used 30 vCPU-minutes."]}}